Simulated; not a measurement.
{"formula": "YFeRuSi2", "space_group": "I-4m2", "property": "electric field gradients and quadrupole couplings", "method": {"name": "r²SCAN", "program": "dft", "known_error": "In our tests on 74 crystals, none a known magnet or with a U, 83 quadrupole couplings lay typically 10% from the measured ones, but small ones can be far off, and in four salts with nearly degenerate d orbitals Fe's Mössbauer splittings were mostly 1.6 to 3 times too large."}, "notes": ["The gradients are for atoms at rest. Vzz is the tensor's principal value of largest size. A coupling is the size of eQVzz/h, for the isotope's tabulated quadrupole moment Q (Stone, IAEA, INDC(NDS)-0833, 2021).", "The remaining notes are on the crystal's structure and ground state.", "r²SCAN puts the magnetic metals Cr, Fe and Co too low in energy beside many of their compounds, so one that has been made can seem unstable, most of all where that element is among its competing phases.", "r²SCAN can give a metal moments that are too large, or that the real one lacks, and can choose the wrong order."], "caution": "Some of these results are doubtful; see the notes after them.", "structure": {"cell": {"a": 3.959, "c": 10.183}, "sites": [["Y", "2a", 0, 0, 0], ["Fe", "2c", 0, 0.5, 0.25], ["Ru", "2d", 0, 0.5, 0.75], ["Si", "4e", 0, 0, 0.3792]], "relaxed_in": "r²SCAN", "starting_structure": "a calculated one from the Alexandria database"}, "values": {"sites": {"Y": {"Vzz_1e21_V_per_m2": -4.66, "asymmetry": 0.2}, "Fe": {"Vzz_1e21_V_per_m2": -1.95, "asymmetry": 0.02}, "Ru": {"Vzz_1e21_V_per_m2": 0.77, "asymmetry": 0.72, "Vzz_axis": "towards a neighbouring Si", "isotope": "101Ru", "quadrupole_coupling_size_MHz": 8.6, "highest_NQR_line_MHz": 2.38}, "Si": {"Vzz_1e21_V_per_m2": 1.65, "asymmetry": 0.33}}}, "ground_state": {"method": "r²SCAN", "program": "dft", "energy_above_hull_meV_per_atom": 27, "magnetic_order": "antiferromagnetic"}, "notes_on_the_results": {"notes": ["By Löwdin's projections, Ru's d orbitals hold 7.56 electrons, and dxy + dx²−y² − (dxz + dyz)/2 − dz² is +0.03, with z along the axis of Vzz. These counts move charge from anions to cations, so they compare only between sites with like neighbours, and to about 0.03 electron. A positive imbalance makes Vzz more positive, but uneven p orbitals, which aren't counted, often outweigh it.", "At Y, Fe and Si, a coarser mesh of k-points may change the gradient by up to a quarter, or by 0.04 × 10²¹ V/m² where it is small.", "The gradients are those of the magnetic state, whose order, uneven filling of the orbitals or slight distortion can give a site a gradient or an asymmetry that the structure's symmetry forbids. Where it makes a site's atoms differ, the largest is given. Vzz runs from +1.21 to +1.65 at Si. An NQR line leaves out the hyperfine field of that order, which would split it.", "The remaining notes are on the crystal's structure and ground state.", "In its magnetic order, a distortion strains the crystal by up to 0.5% and shifts atoms by up to 0.02 Å, which is averaged out in the structure that is given."]}, "run_times": {"this_property": ["r²SCAN single point with electric field gradients, 2 runs (10 atoms, spin-polarised): 85 s (1,152 k-points) and 4.7 min (2,880 k-points) on 16 vCPUs (AMD EPYC).", "r²SCAN single point (10 atoms, 675 k-points, spin-polarised): 53 s on 16 vCPUs (AMD EPYC).", "Together these used 1.9 vCPU-hours."]}}